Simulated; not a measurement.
{"step": "SiH3N(CH3)2* → N(CH3)2* + SiH3*", "covered_by": "Cl*, 10 in the cell, or 6.3 a nm²", "face": "PtSi(011)", "about": "Part of a network of reactions for the thermal atomic layer deposition of PtSi on itself. The slab was cut from the crystal at rev-vdW-DF2's lattice (a = 5.657, b = 3.626, c = 5.967 Å), and is 8.2 Å thick, with its lowest 50% of atoms held and Si outermost. In rev-vdW-DF2 it had the lowest surface energy of 37 endings of 9 low-index faces that aren't polar, each in its smallest cell, at chemical potentials midway between those of the film's equilibria with its two neighbouring solids. In rev-vdW-DF2's tests of this slab with Cl, CO and an adatom, a finer k-mesh than the energies' moved an energy of adsorption by up to 0.02 eV (1.4%), and more held layers by 0.11 eV (9.7%), where the percentages are of those energies' mean size.", "method": "Plane-wave PAW DFT in our DFT code. rev-vdW-DF2 made the structures and vibrations, from starts that learned potentials proposed, and r²SCAN+rVV10, optB88-vdW and RPBE are single points on those structures. optB88-vdW is close kin to rev-vdW-DF2, so their agreement shows little. RPBE has no dispersion, so it binds large fragments too weakly, to the slab and to each other. A star marks what is adsorbed. Energies are electronic, with no zero-point energy unless they say so. PET-MAD ran with D3 dispersion. The slab is Pt48Si48, with its lowest 48 atoms held, in a cell of 1.58 nm² by 25 Å, with a dipole correction. Its k-mesh is 2×2 shifted for structures and 2×2 shifted for energies, which are extrapolated from a Gaussian smearing of 0.2 eV. Each energy had a search for lower electronic states. rev-vdW-DF2's also tested for a magnet, and the other methods have spin only where it found one. In a bond or a structure the slab's atoms are marked (s) and the layer's (l), and z is from the slab's highest atom under the layer alone. Atoms count as bonded within 1.22 times the sum of their covalent radii plus 0.1 Å, and hollows of different stacking aren't told apart. Wavenumbers are with the slab held still, so by the reduced mass the stretch of a bond to one of its atoms is too low, by up to about half where that atom is much the lighter. The layer is held still too, so the stretch of a heavy atom's bond to one of its light atoms can be several times too low. The layer's copies are spectators, and whatever the equation names is added to them. Every structure has that same count, which stay whole on the slab but are arranged anew, and its energy is taken against the layer alone, as its own search arranged it, which needn't be the lowest way. What is added can squeeze the spectators into the rest of a small cell, which can cost more than on a wide face at this coverage. Only a metal atom that is added, bare or in a complex, may bond to spectators, and not if one of its ligands is their like. Any other bond to one counts as another species, and so as another step. Whether such a layer would form, or last at a process's temperature, isn't tested here. Each reactant and product is at its lowest found, in a cell of its own with the whole layer. But SiH3N(CH3)2* was sought by landing the free molecule, so a lower form may lie behind a barrier. A path may pass through such a form, and the values still count from the given one.", "the_layer_alone_in_rev-vdW-DF2": {"copies_by_their_bonds": {"Cl to 1 Si": 8, "Cl to 1 Pt and 1 Si": 2}}, "search": "The learned potential PET-MAD began 18 scans and 40 guesses with the bonds half made, tried tops in 96 further arrangements of the spectators, and refined the lowest. DFT tried 3 of its lowest paths, and a lower one may exist. Moves between sites, of the spectators too, are taken to be faster than the step.", "known_errors": ["Against 15 barriers of small molecules on Ru, Rh, Ir and NiAl, derived from measurements (three are those of functionals that match molecular beams, one of them RPBE), the mean absolute error was 0.41 eV (46% of the mean size) in rev-vdW-DF2, 0.50 (55%) in r²SCAN+rVV10, 0.35 (39%) in optB88-vdW and 0.16 (18%) in RPBE. On average rev-vdW-DF2 put the 7 from the gas 0.56 eV (77%) too low, the 5 splittings on the surface 0.29 eV (31%) too low and the 3 recombinations 0.28 eV (22%) too high. In rev-vdW-DF2, 29 differences between them of over 0.2 eV (0.87 on average) were 58% off, and 86% had the right sign. So rev-vdW-DF2 missed our pass mark (0.2 eV and 25%, with differences under 50% off and 85% right in sign). RPBE met it. Trends between faces are barely tested. No measured case had a halogen, a precursor or a large ligand, or was on Mo or a silicide.", "That check is of clean faces. Among spectators only two values were checked, water's binding among O on Ru and CO's barrier to burning among O on Rh (with 0.44 of a layer, against the measured 0.5), and the mean absolute error was 0.18 eV (20% of the mean size) in rev-vdW-DF2, 0.33 (37%) in r²SCAN+rVV10, 0.18 (21%) in optB88-vdW and 0.27 (30%) in RPBE. These are too few for a pass.", "A lower arrangement may exist. A fragment that is no step's reactant has seldom had such a start.", "Of 161 random states and tops on covered faces, a search twice as long from another seed found one lower by over 0.1 eV for 29 (18%), by 1.12 eV at most, and only a higher one for 25. It found one for 1 of the 2 that had none.", "In 14 random cases with no spin in the narrower cells, VASP's r²SCAN+rVV10 gave the saddles' heights over their two ends within 0.008 eV of this program's on average (1.0% of their mean size), and 0.04 eV at worst."], "outcome": "The top is a saddle that was converged on DFT's forces, with a negative curvature along its mode. DFT relaxations from its two sides gave the structures before and after it. Those could stop at 0.05 eV/Å, so either may be a shelf and no true minimum.", "top_above_the_reactants_eV": {"covered": {"rev-vdW-DF2": 1.17, "r²SCAN+rVV10": 1.23, "optB88-vdW": 1.16, "RPBE": 2.33, "range": "1.17 eV, 79% of their mean size (0.07 eV without RPBE)"}, "clean": {"rev-vdW-DF2": 0.46, "r²SCAN+rVV10": 0.49, "optB88-vdW": 0.52, "RPBE": 0.53}}, "top_above_the_free_molecule_eV": {"covered": {"rev-vdW-DF2": 0.81, "r²SCAN+rVV10": 0.86, "optB88-vdW": 0.66, "RPBE": 2.63, "range": "1.97 eV, 159% of their mean size (0.20 eV without RPBE)", "signs": "agree"}, "clean": {"rev-vdW-DF2": -0.93, "r²SCAN+rVV10": -1.14, "optB88-vdW": -0.91, "RPBE": 0.22}}, "rise_of_the_top_from_the_clean_face_eV": {"rev-vdW-DF2": 1.74, "r²SCAN+rVV10": 2.0, "optB88-vdW": 1.57, "RPBE": 2.41, "range": "0.84 eV, 44% of their mean size (0.43 eV without RPBE)", "signs": "agree"}, "rates": {"about": "By transition-state theory, at kT/h over the highest in free energy of the top and the two sides, with no tunnelling, diffusion or count of equivalent paths. Where two fragments meet, a constant is per site, and is to be multiplied by both coverages. The adsorbate's atoms vibrate harmonically on a rigid slab, with imaginary modes and those under 50 cm⁻¹ raised to that, which understates the entropy of what is loosely bound. They leave out the layer's own vibrations and the entropy of its arrangements. The products apart have no energy here, so no rise to them is counted.", "°C": [200, 300, 400], "forward": {"rev-vdW-DF2_zero_point_change_to_the_top_eV": 0.04, "rev-vdW-DF2_prefactor_over_the_top_at_300_°C_per_s": "2.4e+10", "log10_rate_constant_per_s": {"rev-vdW-DF2": [-2.4, -0.2, 1.3], "r²SCAN+rVV10": [-3.1, -0.8, 0.8], "optB88-vdW": [-2.3, -0.2, 1.4], "RPBE": [-14.9, -10.5, -7.4], "range": [12.6, 10.3, 8.8], "range_without_RPBE": [0.8, 0.6, 0.6]}}, "from_the_gas": {"about": "Of an ideal gas that is trapped at every collision, and then either leaves or takes this step, on 15 sites a nm². It assumes a free way to where the path begins, which may be a ready hole in the layer, so the real chance may be orders of magnitude lower.", "collisions_per_site_and_s_at_10_Pa": [9300.0, 8500.0, 7800.0], "log10_chance_per_collision_if_the_way_in_is_free": {"rev-vdW-DF2": [-15.7, -14.0, -12.7], "r²SCAN+rVV10": [-16.2, -14.4, -13.1], "optB88-vdW": [-14.1, -12.7, -11.6], "RPBE": [-35.1, -30.0, -26.3], "range": [21.0, 17.3, 14.7], "range_without_RPBE": [2.1, 1.7, 1.5]}}}, "in_rev-vdW-DF2": {"apart": {"SiH3N(CH3)2*": "it lies clear of the slab", "SiH3*": "Si to 1 Pt"}, "along_the_path": {"before": {"eV_against_the_top_on_the_structures_mesh": -0.94, "parting_N5–Si10_Å": 1.85, "bonded": "N to 1 Si"}, "top": {"eV_against_the_top_on_the_structures_mesh": 0.0, "parting_N5–Si10_Å": 2.14, "bonded": "N to 1 Si; Si to 1 Pt"}, "after": {"eV_against_the_top_on_the_structures_mesh": -0.61, "parting_N5–Si10_Å": 3.16, "bonded": "N to 1 Si; Si to 1 Pt"}}, "at_the_top": {"bonds_to_the_slab_Å": {"N5–Si(s)": [1.84], "Si10–Pt(s)": [2.89]}, "own_bonds_Å": {"C1–N5": 1.48, "N5–C6": 1.48, "N5–Si10": 2.14, "Si10–H11": 1.5, "Si10–H12": 1.48, "Si10–H13": 1.5}, "bader_charge_e": -0.22, "bader_charges_e": {"C1": 0.29, "N5": -1.45, "C6": 0.27, "Si10": 2.37}, "work_function_eV": {"the_layer_alone": 5.53, "with_it": 5.04}, "wavenumbers_cm-1": "202i 90 124 133 176 197 236 258 291 326 335 383 529 573 694 840 892 960 1010 1045 1070 1111 1137 1208 1380 1405 1415 1424 1444 1445 2070 2121 2199 2943 2953 3005 3032 3049 3071", "to_the_nearest_spectators_Å": ["H4–Cl(l) 2.51", "H7–Cl(l) 2.54", "H3–Cl(l) 3.21"], "structure_Å": "C1 0.00 0.00 3.01; H2 0.25 -0.60 3.89; H3 0.71 0.83 2.92; H4 -1.01 0.40 3.12; N5 0.10 -0.88 1.81; C6 1.46 -1.46 1.77; H7 2.20 -0.70 1.50; H8 1.48 -2.28 1.05; H9 1.70 -1.86 2.77; Si10 -1.17 -2.59 2.04; H11 -0.11 -3.04 2.99; H12 -2.17 -1.73 2.73; H13 -1.84 -3.89 1.71; Si(s) -0.59 -0.32 0.20; Pt(s) -1.28 -2.33 -0.83; Cl(l) -2.29 0.80 1.00; Cl(l) 3.50 1.47 1.65; Cl(l) -0.34 3.57 1.61"}}, "notes": ["SiH3N(CH3)2* is bound differently on the clean face (N to 1 Si), so the two faces' values are of unlike states.", "In RPBE the reactant lies above the free molecule at this structure, so barriers and rates from that state mean little there."], "notes_on_the_results": {"doubts": ["SiH3*, with the layer, moves an atom of the slab by about 0.88 Å, so it doesn't simply lie on the face as that was cut.", "The top, with the layer, moves an atom of the slab by about 0.9 Å, so it doesn't simply lie on the face as that was cut."]}, "run_times": ["a search for a fragment's layers with the learned potential PET-MAD (120 atoms): 2,849 s on 16 vCPUs (AMD EPYC).", "anneals by molecular dynamics, and relaxations with a learned potential, and not DFT (106 atoms): 111 s on one shared H100.", "relaxations with a learned potential, and not DFT (106 atoms): 1 s on one shared H100.", "rev-vdW-DF2 relaxation of a slab in our DFT code, 5 runs (106 atoms): 118 to 448 s each on 16 vCPUs (AMD EPYC, Intel Xeon).", "rev-vdW-DF2 single point on a slab in our DFT code, with a search for lower electronic states, 3 runs (106 to 119 atoms): 44 to 606 s each on 16 vCPUs (AMD EPYC, Intel Xeon).", "a search for a fragment's poses with the learned potential PET-MAD (109 atoms): 1,189 s on 16 vCPUs (Intel Xeon).", "a search for a step's saddles with the learned potential PET-MAD, 2 runs (109 to 119 atoms): 1,421 to 1,942 s each on 16 vCPUs (AMD EPYC).", "a search for a fragment's poses among spectators with the learned potential PET-MAD (119 atoms): 731 s on 16 vCPUs (AMD EPYC).", "rev-vdW-DF2 search for a saddle and its ends in our DFT code, with the learned potential PET-MAD choosing the steps (119 atoms): 1,066 s on 16 vCPUs (AMD EPYC).", "r²SCAN+rVV10 single point on a slab in our DFT code, with a search for lower electronic states, 2 runs (106 to 119 atoms): 267 to 380 s each on 16 vCPUs (AMD EPYC, Intel Xeon).", "optB88-vdW single point on a slab in our DFT code, with a search for lower electronic states, 2 runs (106 to 119 atoms): 57 to 69 s each on 16 vCPUs (AMD EPYC).", "RPBE single point on a slab in our DFT code, with a search for lower electronic states, 2 runs (106 to 119 atoms): 36 to 41 s each on 16 vCPUs (AMD EPYC).", "rev-vdW-DF2 force constants of an adsorbate by finite differences in our DFT code, 3 runs (119 atoms): 792 to 977 s each on 16 vCPUs (AMD EPYC, Intel Xeon)."]}